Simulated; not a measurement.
{"formula": "RbKSrH4", "space_group": "I4mm", "property": "refractive index and optical absorption", "method": {"name": "r²SCAN+rVV10 by independent particles, moved to HSE06's gap, without excitons, local fields, phonons or spin–orbit coupling", "program": "dft", "known_error": "In our tests on 54 crystals with direct gaps over 1.2 eV, it missed the refractive index measured below the gap by 3% on average, while Abbe numbers were about a quarter too high, and absorption near the edge was often only half the measured."}, "notes": ["Local fields would lower the index and the absorption most for light polarised perpendicular to its layers. In our tests on four layered semiconductors, that index less the one within the layers was 0.2 to 0.6 too high, so a large birefringence may be half the real one, and a small one many times too small or of the wrong sign.", "Coordinates of k are in the reciprocal axes of the conventional cell.", "The remaining notes are on the crystal's structure and ground state.", "The gap in r²SCAN+rVV10 is typically 20 to 30% too narrow, by our tests."], "structure": {"cell": {"a": 4.688, "c": 14.679}, "sites": [["Rb", "2a", 0, 0, 0], ["K", "2a", 0, 0, 0.298], ["Sr", "2a", 0, 0, 0.6489], ["H", "2a", 0, 0, 0.4804], ["H", "2a", 0, 0, 0.8143], ["H", "4b", 0, 0.5, 0.1519]], "relaxed_in": "r²SCAN+rVV10", "starting_structure": "a calculated one from the Alexandria database"}, "values": {"refractive_index_at_long_wavelengths": 1.63, "electronic_permittivity": 2.65, "refractive_index_at_589_nm": 1.68, "refractive_index_at_589_nm_by_polarisation": {"across c": 1.68, "along c": 1.67}, "birefringence_at_long_wavelengths": 0.011, "birefringence_at_589_nm": 0.016, "abbe_number": 17, "onset_of_direct_absorption_at_1_per_μm_eV": 4.15, "onset_above_band_gap_eV": 0.09, "onset_of_direct_absorption_at_10_per_μm_eV": 4.17, "direct_absorption_at_589_nm_per_μm": 0, "efficiency_of_an_ideal_solar_cell_0.5_μm_thick_by_direct_absorption_percent": 0.0}, "ground_state": {"method": "r²SCAN+rVV10", "program": "dft", "energy_above_hull_meV_per_atom": 78, "magnetic_order": "none"}, "notes_on_the_results": {"notes": ["Every transition is moved up by 0.65 eV, which makes the least direct gap 4.15 eV, as in HSE06. The band gap in HSE06 is 4.06 eV, and without phonons nothing is absorbed between the two.", "The transition across r²SCAN+rVV10's least direct gap, at the zone-boundary point k = (0.5, 0, 0.5), is allowed: its Kane energy 2|p|²/m is 1.65 eV, as a mean over polarisations (1.7 across c and 1.5 along c).", "Up to 11 eV, the mean ε₂, smoothed by 0.1 eV, has peaks of 2.5 at 5.0 eV, 2.3 at 6.3 eV and 4.0 at 8.5 eV.", "The onsets share the error of HSE06's gap. In our tests on crystals other than halides to which it gave 4 to 6 eV, HSE06 missed 14 measured band gaps by 0.4 eV on average, nearly always too narrow, and 28 edges of absorption by as much, either way."]}, "run_times": {"this_property": ["HSE06 single point with band energies (7 atoms, 32 k-points, bands at 6 k-points): 11 s on 16 vCPUs (Intel Xeon).", "r²SCAN+rVV10 single point with independent-particle optics (7 atoms, 100 k-points, 50-point k-mesh for the optics, 52 bands, k·p interpolation between the k-points): 25 s on 4 vCPUs (Intel Xeon).", "r²SCAN+rVV10 single point with independent-particle optics (7 atoms, 100 k-points, 1 k-point for the optics, 21 empty bands): 23 s on 4 vCPUs (Intel Xeon).", "Together these used 6.1 vCPU-minutes."]}}